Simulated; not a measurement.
{"formula": "Na3AgZr2Se6", "space_group": "C2/m", "property": "spin–orbit splittings at the band edges", "method": {"name": "r²SCAN with spin–orbit coupling", "program": "dft", "known_error": "In our tests on 11 semiconductors with no atom heavier than tellurium, r²SCAN's split-off energies were typically 5% under the measured ones (in Carrier and Wei, arXiv:cond-mat/0403409), while its gaps are usually too narrow, and its spin splittings have had only one test against measurement (Sakano et al., arXiv:1205.3005)."}, "notes": ["The bands, and so the gap, were made self-consistent with spin–orbit coupling, with no atom moved.", "The crystal has an inversion, which with time reversal keeps every level twofold, so no band's spins are split.", "Coordinates of k are in the reciprocal axes of the conventional cell.", "The remaining notes are on the crystal's structure and ground state.", "r²SCAN puts Cu's and Ag's filled d levels too high, so such a compound's gap is typically 0.6 to 1.1 eV too narrow, and can close."], "values": {"r²SCAN_gap_without_the_coupling_eV": 1.25, "r²SCAN_gap_with_the_coupling_eV": 1.24, "valence_top_at": "zone-boundary point k = (0, 1, 0)", "conduction_bottom_at": "zone-boundary point k = (0, 1, 0)", "valence_spin_splitting_meV": 0, "valence_spin_splitting_coefficient_α_eV_Å": 0, "conduction_spin_splitting_meV": 0, "conduction_spin_splitting_coefficient_α_eV_Å": 0}, "structure": {"cell": {"a": 6.901, "b": 11.968, "c": 7.247, "beta": 108.62}, "sites": [["Na", "2a", 0, 0, 0], ["Na", "4g", 0, 0.3424, 0], ["Ag", "2d", 0, 0.5, 0.5], ["Zr", "4h", 0, 0.1687, 0.5], ["Se", "4i", 0.2198, 0, 0.7228], ["Se", "8j", 0.2462, 0.178, 0.2745]], "relaxed_in": "r²SCAN", "starting_structure": "a calculated one from the Alexandria database"}, "ground_state": {"method": "r²SCAN", "program": "dft", "energy_above_hull_meV_per_atom": 18, "magnetic_order": "none"}, "notes_on_the_results": {"notes": ["Without the coupling, neither edge is a threefold level that lies clear of the other bands, so no split-off energy is given."]}, "run_times": {"this_property": ["r²SCAN+SOC single point with band energies (12 atoms, 36 k-points, with a search for the band edges over many further k-points): 14 s on 16 vCPUs (AMD EPYC)."]}}